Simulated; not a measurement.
{"formula": "Ba2Ag3SnSb4", "space_group": "P-4m2", "property": "Mössbauer parameters", "of": {"nucleus": "119Sn"}, "method": {"name": "r²SCAN+rVV10", "program": "dft", "known_error": "In our tests its isomer shifts missed 27 measured ones by 0.12 mm/s on average, and its splittings were typically a quarter off, and too large for tin(II)."}, "notes": ["The parameters are for atoms at rest. Velocities are for the γ ray of 23.87 keV. The splitting has the sign of eQVzz, for the excited level's tabulated quadrupole moment Q of −132 mb (Stone, IAEA, INDC(NDS)-0833, 2021).", "The isomer shift is against CaSnO₃ or SnO₂, from the density at the nucleus by a straight line that is fitted to the measured shifts of 27 sites. How well it ranks similar crystals hasn't been tested.", "Spin–orbit coupling is left out, which can move the gradients at and beside Sn and Sb. In our tests it moved some heavy elements' by next to nothing, and Bi's in Bi₂Se₃ by over half."], "structure": {"cell": {"a": 5.101, "c": 10.922}, "sites": [["Ba", "2g", 0, 0.5, 0.2595], ["Ag", "1a", 0, 0, 0], ["Ag", "2g", 0, 0.5, 0.6177], ["Sn", "1b", 0.5, 0.5, 0], ["Sb", "1c", 0.5, 0.5, 0.5], ["Sb", "1d", 0, 0, 0.5], ["Sb", "2g", 0, 0.5, 0.8699]], "relaxed_in": "r²SCAN+rVV10", "starting_structure": "a calculated one from the Alexandria database"}, "values": {"sites": {"Sn": {"isomer_shift_mm_per_s": 2.64, "quadrupole_splitting_mm_per_s": 1.39, "Vzz_1e21_V_per_m2": -16.8, "asymmetry": 0, "Vzz_axis": "along c"}}}, "ground_state": {"method": "r²SCAN+rVV10", "program": "dft", "energy_above_hull_meV_per_atom": 56, "magnetic_order": "none"}, "notes_on_the_results": {"notes": ["By Löwdin's projections, Sn's valence shell holds 1.55 s and 2.46 p electrons, of which the p orbital along the axis of Vzz holds 0.95 electrons, and the two across it 0.76 each on average. These counts move charge from anions to cations, so they compare only between sites with like neighbours, and to about 0.03 electron. In our tests an imbalance of under 0.2 electron followed the gradient poorly. In a few test crystals an s electron was worth about +3.6 mm/s of shift, and a p electron −0.4."]}, "run_times": {"this_property": ["r²SCAN+rVV10 single point with electric field gradients, 2 runs (10 atoms): 21 s (648 k-points) and 35 s (1,440 k-points) on 16 vCPUs (AMD EPYC).", "r²SCAN+rVV10 single point (10 atoms, 294 k-points): 38 s on 4 vCPUs (AMD EPYC).", "Together these used 17 vCPU-minutes."]}}